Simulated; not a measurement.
{"reaction": "HfCl3(NEt2) → HfCl3 + NEt2", "what": "Loss of NEt2 from trichloro(diethylamido)hafnium as a radical, in the gas", "ligands": {"NEt2": "diethylamido"}, "about": "Each species is calculated as one uncharged molecule in vacuum, in its lowest form found, whatever its form in a real solid, liquid or vapour. Molecules are chosen to fill series, and some have never been made.", "series": ["Loss of NEt2 from MCl3(NEt2) as a radical, in the gas", "Loss of X from HfCl3X as a radical, in the gas", "Loss of NEt2 from Hf(NEt2)Z3 as a radical, in the gas"], "method": {"program": "The DFT code, in Gaussian basis sets, with all electrons and scalar relativity (X2C).", "structures": "Shapes, conformers and spins were searched with the learned potential OrbMol-v2. The lowest few of each spin were then relaxed in PBE0-D3(BJ), which also gave the harmonic vibrations. That used x2c-TZVPPall on C and H, and the energies' basis on other atoms.", "energies": "Single points on those structures, each with a search for lower electronic states, in x2c-TZVPPall (quadruple zeta from K on) with added diffuse functions, and with no counterpoise correction. Open shells are unrestricted, and so is a singlet where that lowers it. Each species has the spin that is lowest in ωB97M-V, which is the main method. ωB97M(2) is a double hybrid. Its second-order term can fail badly for a partly filled d shell, above all in the first row.", "CCSD(T)": "On restricted Hartree–Fock orbitals, in x2c-TZVPPall, plus MP2's change on going to x2c-QZVPPall with added diffuse functions. Hf to Hg instead have cc-pwCVTZ-PP and cc-pwCVQZ-PP, with core potentials. The valence is correlated, with any shells just under it, and the rest is frozen. It isn't extrapolated to a complete basis.", "thermal_terms": "An ideal gas at 1 bar, of rigid rotors with PBE0-D3(BJ)'s unscaled harmonic vibrations. The entropy of modes under about 100 cm⁻¹ is damped by Grimme's formula. Only one conformer counts, so entropies and free energies of floppy molecules are rough. All the methods share these terms, and the spin–orbit shift.", "charges_and_bond_orders": "Intrinsic charges and spin populations come from the DFT code's own form of intrinsic atomic orbitals, and bond orders are Wiberg–Mayer indices in similar orbitals.", "spin_orbit_coupling": "Its shift is that of self-consistent two-component PBE0, in a triple-zeta basis with spin–orbit core potentials on heavy atoms. A light degenerate radical has its first-order lowering instead, and a free F, Cl or Br atom has its hydride's shift plus that lowering (an atom's from the DFT code's built-in PBE atom)."}, "check_against_measurements": "This reaction counts as unchecked, as the check had too few cases like it. On 30 measured transition metals' bond enthalpies (nearly all to F, Cl or methyl, and none of them to Zr or Hf), ωB97M-V is off by a mean of 18 kJ/mol (4.8%), and passes the marks that were set beforehand.", "check_of_the_search": "Of 139 random reactions that were searched again, with 2.5 times the effort and other random starts, 0 of 263 species and 2 of 32 saddles came out over 4 kJ/mol lower. The largest fall in a barrier was 41 kJ/mol (13%). The reaction enthalpies moved by a mean of 0.1 kJ/mol (0.04%). That leaves out 1 whose repeat hadn't ended.", "products_less_reactants": {"enthalpy_at_298_K_kJ_per_mol": {"ωB97M-V": 398.1, "PBE0-D3(BJ)": 387.8, "r²SCAN-D4": 379.5, "ωB97M(2)": 410.4, "CCSD(T)": 411.4}, "agreement": "The 5 values agree on its sign. They span 32 kJ/mol, or 8% of ωB97M-V's.", "its_parts_kJ_per_mol": {"ωB97M-V electronic energy": 410.6, "spin–orbit shift": -0.5, "PBE0-D3(BJ) zero-point energy": -12.7, "heating to 298 K": 0.7}, "PBE0-D3(BJ)_entropy_at_298_K_J_per_mol_K": 180, "ωB97M-V_Gibbs_energy_at_1_bar_kJ_per_mol": {"298 K": 344, "500 K": 306, "700 K": 269}, "D3(BJ)_dispersion's_part_of_PBE0's_value_kJ_per_mol": 22.3}, "the_broken_bond_in_PBE0-D3(BJ)": {"ligand": "NEt2", "distances_Å": {"Hf–N": 1.965}, "bond_order": 1.12, "relaxed_force_constant_N_per_m": 387, "ligand's_intrinsic_charge_e": -0.17, "ligand's_Bader_charge_e": -0.46, "electronic_energy_to_part_the_unrelaxed_fragments_kJ_per_mol": 440, "their_relaxation_afterwards_kJ_per_mol": {"the rest": -23, "the ligand": -19}}, "ceilings_on_the_rate": {"method": "A rough ceiling, as no path was searched: the equilibrium constant, times the rate at which the two products would rejoin if every collision of hard spheres 5 Å across did so, and at most kT/h. A barrier to rejoining, a change of spin or the need to line up makes the real rate lower, perhaps by powers of ten. It's the forward rate alone, in the high-pressure limit, so a small molecule at a reactor's pressure can be far slower, and a surface far faster. The rates aren't checked against measurements, and an error of 10 kJ/mol changes one 8-fold at 300 °C. The methods share their entropies, whose error can be tenfold too, and isn't in the spread.", "200 °C": {"log10_of_the_rate_per_s": {"ωB97M-V": -24.7, "PBE0-D3(BJ)": -23.5, "r²SCAN-D4": -22.6, "ωB97M(2)": -26.0, "CCSD(T)": -26.2}, "spread_across_methods_in_powers_of_ten": 3.5, "in_ωB97M-V": {"set_by": "the products' parting", "ΔH_kJ_per_mol": 396, "log10_of_the_prefactor_of_exp(−ΔH/RT)_per_s": 19.1}}, "300 °C": {"log10_of_the_rate_per_s": {"ωB97M-V": -17.0, "PBE0-D3(BJ)": -16.1, "r²SCAN-D4": -15.3, "ωB97M(2)": -18.1, "CCSD(T)": -18.2}, "spread_across_methods_in_powers_of_ten": 2.9, "in_ωB97M-V": {"set_by": "the products' parting", "ΔH_kJ_per_mol": 395, "log10_of_the_prefactor_of_exp(−ΔH/RT)_per_s": 19.0}}, "400 °C": {"log10_of_the_rate_per_s": {"ωB97M-V": -11.7, "PBE0-D3(BJ)": -10.9, "r²SCAN-D4": -10.2, "ωB97M(2)": -12.6, "CCSD(T)": -12.7}, "spread_across_methods_in_powers_of_ten": 2.5, "in_ωB97M-V": {"set_by": "the products' parting", "ΔH_kJ_per_mol": 394, "log10_of_the_prefactor_of_exp(−ΔH/RT)_per_s": 18.9}}}, "species": [{"species": "HfCl3(NEt2)", "name": "trichloro(diethylamido)hafnium", "formula": "C4H10Cl3HfN", "spin": "singlet", "starts_relaxed": {"by the learned potential": 32, "by DFT, until clearly higher": 3}, "in_PBE0-D3(BJ)": {"bonds_to_the_centre": [{"ligand": "Cl", "count": 2, "distances_Å": {"Hf–Cl": 2.337}, "bond_order": 0.97, "relaxed_force_constant_N_per_m": 232, "ligand's_intrinsic_charge_e": -0.37}, {"ligand": "Cl", "count": 1, "distances_Å": {"Hf–Cl": 2.324}, "bond_order": 1.04, "relaxed_force_constant_N_per_m": 242, "ligand's_intrinsic_charge_e": -0.34}, {"ligand": "NEt2", "count": 1, "distances_Å": {"Hf–N": 1.965}, "bond_order": 1.12, "relaxed_force_constant_N_per_m": 387, "ligand's_intrinsic_charge_e": -0.17}], "angles_degrees": {"Cl–Hf–Cl": [110, 112], "Cl–Hf–N": [107, 108]}, "centre's_charge_e": {"intrinsic": 1.25, "Bader": 2.42}, "dipole_moment_D": 3.71, "highest_filled_level_eV": -7.25, "orbital_gap_eV": 5.91, "zero_point_energy_kJ_per_mol": 373.5, "entropy_at_298_K_J_per_mol_K": 504, "strongest_harmonic_infrared_bands_[cm⁻¹,km/mol]": [[374, 75], [382, 79], [1227, 58], [1407, 60], [3134, 80]], "atoms_Å": "Hf 0.000 0.000 0.000; Cl -1.972 0.039 -1.254; Cl 1.838 0.444 -1.375; Cl -0.100 1.426 1.832; C -0.837 -3.345 2.358; C 0.294 -2.382 2.037; N 0.221 -1.822 0.701; C 0.319 -2.755 -0.417; C 1.647 -3.483 -0.503; H -1.806 -2.863 2.222; H -0.807 -4.234 1.726; H -0.760 -3.677 3.395; H 1.258 -2.884 2.178; H 0.276 -1.551 2.745; H 0.173 -2.189 -1.353; H -0.516 -3.464 -0.393; H 1.803 -4.131 0.361; H 2.473 -2.772 -0.554; H 1.676 -4.110 -1.396"}}, {"species": "HfCl3", "name": "hafnium trichloride", "formula": "Cl3Hf", "spin": "doublet", "⟨S²⟩_in_ωB97M-V": 0.751, "starts_relaxed": {"by the learned potential": 16, "by DFT, until clearly higher": 5}, "in_PBE0-D3(BJ)": {"bonds_to_the_centre": [{"ligand": "Cl", "count": 3, "distances_Å": {"Hf–Cl": 2.307}, "bond_order": 1.06, "relaxed_force_constant_N_per_m": 251, "ligand's_intrinsic_charge_e": -0.33}], "angles_degrees": {"Cl–Hf–Cl": [120]}, "centre's_charge_e": {"intrinsic": 1.0, "Bader": 1.93}, "centre's_intrinsic_spin_population": 1.05, "dipole_moment_D": 0.0, "highest_filled_level_eV": -6.13, "orbital_gap_eV": 3.63, "zero_point_energy_kJ_per_mol": 8.3, "entropy_at_298_K_J_per_mol_K": 347, "strongest_harmonic_infrared_bands_[cm⁻¹,km/mol]": [[393, 173]], "atoms_Å": "Hf 0.000 0.000 0.000; Cl 0.525 -2.243 0.124; Cl -2.089 0.659 -0.722; Cl 1.567 1.585 0.594"}}, {"species": "NEt2", "name": "diethylaminyl radical", "formula": "C4H10N", "smiles": "CC[N]CC", "spin": "doublet", "⟨S²⟩_in_ωB97M-V": 0.754}], "run_times": ["search over shapes, conformers and spins, with the learned potential OrbMol-v2, 3 runs (4 to 19 atoms): 13 to 192 s each on 4 vCPUs (AMD EPYC).", "PBE0-D3(BJ) relaxations and vibrations, in the DFT code (19 atoms): 393 s on 8 vCPUs (AMD EPYC).", "single points in four functionals, with PBE0's charges and bond orders, in the DFT code (19 atoms): 144 s on 8 vCPUs (AMD EPYC).", "PBE0-D3(BJ) relaxations and vibrations, in the DFT code, 2 runs (4 to 15 atoms): 48 to 500 s each on 4 vCPUs (AMD EPYC).", "single points in four functionals, with PBE0's charges and bond orders, in the DFT code, 2 runs (4 to 15 atoms): 64 to 69 s each on 4 vCPUs (AMD EPYC).", "PBE0 single points without and with spin–orbit coupling, in the DFT code (19 atoms): 16 s on 8 vCPUs (AMD EPYC).", "CCSD(T) in a triple-zeta basis, and MP2 in a quadruple-zeta one, in the DFT code (19 atoms): 650 s on 32 vCPUs (AMD EPYC).", "PBE0 single points without and with spin–orbit coupling, in the DFT code, 2 runs (4 to 15 atoms): 28 to 57 s each on 4 vCPUs (AMD EPYC).", "CCSD(T) in a triple-zeta basis, and MP2 in a quadruple-zeta one, in the DFT code (4 atoms): 118 s on 8 vCPUs (AMD EPYC).", "CCSD(T) in a triple-zeta basis, and MP2 in a quadruple-zeta one, in the DFT code (15 atoms): 129 s on 16 vCPUs (AMD EPYC).", "PBE0-D3(BJ) single points of the two unrelaxed fragments, in the DFT code (4 atoms): 17 s on 8 vCPUs (AMD EPYC)."]}